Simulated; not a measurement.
{"formula": "Ag4TeF10", "space_group": "I4/m", "property": "Bader charges", "method": {"name": "r²SCAN, with Bader's analysis of the density", "program": "our DFT code", "known_error": "In our tests on over 100 crystals, our DFT code's and VASP's mean charges of an element differed by 0.01 e in the median, and by about 0.3 e at most, in perchlorates, where our DFT code's match a calculation with all the electrons."}, "notes": ["Sites are numbered by element in the order of the structure's list, and are given only where an element's atoms differ by 0.05 e or more.", "A Bader charge is not an oxidation state: in a salt it's usually smaller, and in an alloy it also counts how the atoms share the space.", "Our own script averages the atoms' charges, and gives any maximum of the density on a bond between two like atoms of a non-metal or metalloid to those atoms.", "Electrons between the atoms, as in an electride, count as an atom's unless the density has a maximum there.", "The values leave out spin–orbit coupling.", "The remaining notes are on the crystal's structure and ground state.", "Without a U, r²SCAN can turn an insulating oxide or halide with moments into a metal.", "r²SCAN can give a metal moments that are too large, or that the real one lacks, and can choose the wrong order."], "caution": "The crystal's structure or ground state is in some doubt; see the notes after the results.", "structure": {"cell": {"a": 8.69, "c": 5.447}, "sites": [["Ag", "8h", 0.1949, 0.411, 0], ["Te", "2a", 0, 0, 0], ["F", "4d", 0, 0.5, 0.25], ["F", "16i", 0.1163, 0.1689, 0.2338]], "relaxed_in": "r²SCAN", "starting_structure": "a calculated one from the Alexandria database"}, "values": {"mean_charges_e": {"Ag": 1.08, "Te": 2.74, "F": -0.71}, "charges_of_unlike_sites_e": {"F1": -0.66, "F2": -0.72}, "mean_basin_volumes_Å3": {"Ag": 16.6, "Te": 12.6, "F": 12.7}}, "ground_state": {"method": "r²SCAN", "program": "our DFT code", "energy_above_hull_meV_per_atom": 107, "magnetic_order": "ferromagnetic", "kind_of_order_is_decided_in_this_method": false}, "notes_on_the_results": {"notes": ["The remaining notes are on the crystal's structure and ground state.", "The magnetic order is undecided, since the lowest states are too close to rank with confidence.", "The ground state's Fermi level lies about 0.2 eV below a gap of about 3.3 eV, with 2 holes between them for every 15 atoms."]}, "run_times": {"this_property": ["Our DFT code, r²SCAN single point with Bader charges (15 atoms, 500 k-points, spin-polarised): 29 s on 16 vCPUs (AMD EPYC)."]}}